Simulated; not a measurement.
{"property": "core-level binding energies and their shifts (XPS)", "surface": "bare β-Si₃N₄(0001)", "species": "HF (hydrogen fluoride), after a reaction on the surface. It is split into F (bonded to the surface's Si) and H (bonded to the surface's N). Within the adsorbate 1 F–H bond opened.", "structure_from": "r²SCAN+rVV10 in our DFT code relaxed it, after a search with a learned potential. That search was for the whole adsorbate and met this product on the way, so other products may lie lower, and the barrier to it wasn't calculated. In that functional it lies at -4.25 eV from the clean slab and the free adsorbate.", "series": ["Core levels of the products of the adsorption of the hydrides of C, N, O and F on bare β-Si₃N₄(0001), changing the element", "Core levels of the products of the adsorption of the hydrogen halides on bare β-Si₃N₄(0001), changing the halogen", "Core levels of the products of the adsorption of fluorinating gases on bare β-Si₃N₄(0001), changing the gas", "Core levels of the products of the adsorption of HF on β-Si₃N₄(0001), changing how the surface is ended"], "slab": "The slab was cut from the bulk crystal, with five atomic planes. Its lowest layers are held at the bulk's places, and their cut bonds are capped with H. Its top was annealed with the learned potential PET-MAD-S 1.6, and r²SCAN+rVV10 then chose among several forms. Here its cell has 45 Si, 60 N, 19 H and F in all, on 1.50 nm², which makes 0.67 of the added species per nm². This is the cleaved face, whose threefold Si and twofold N atoms have states in the gap. The crystal's own narrow channels run straight through the slab, to its held back. The clean face is metastable, as a rearranged form of a slab of 123 atoms lies about 1.5 eV lower in r²SCAN+rVV10.", "definition": "A binding energy is the energy that takes one electron out of that atom's core shell, with the other electrons relaxed and the nuclei held, as in the main line of an X-ray photoelectron spectrum (XPS). It counts from the clean face's vacuum level, with the substrate's own lines held where they are on the clean face, as spectra are aligned in practice. A measured spectrum counts from the sample's Fermi level, and so lies several eV lower, so it's the distances between the lines here, the substrate's included, that compare with one. A shift is this line less the other, so that a positive one is a higher binding energy. Its initial-state part is the change in the depth of the shell's Kohn–Sham level without a hole, and its final-state part is the rest, which is negative where the hole is better screened. Satellites, multiplets and vibrations are left out.", "method": "Plane-wave PAW DFT in VASP 6.6.1, in r²SCAN, HSE06 and PBEsol, all on that one structure, with a cutoff of 450 eV, real-space projectors, Gaussian smearing of 0.05 eV, the Γ point, and the Coulomb kernel cut off across the vacuum. The PAW files are Si_GW, N_GW, H and F. Each energy is the difference of two self-consistent total energies, with and without the hole (ΔSCF). The hole is spherical and has no spin, and the rest of the core is frozen. The runs have no spin. The electron leaves the slab. Our own classical correction turns the thin slab, with a hole in every cell, into a thick solid with one hole. It treats the hole as a charge in a layered dielectric (after Komsa and Pasquarello, Phys. Rev. Lett. 110, 095505, 2013), whose permittivity is the slab's own answer to a field in r²SCAN. With a hole the bands' fillings are held, with few or no empty bands, so VASP's warnings of too few bands and of their order are expected. The energy is minimised until a step gains under 3 meV, or for at most 16 steps (twice, if those still gain over 30), in PBEsol from the ground state's orbitals, and then in each other functional from the last one's. That aims at the state which grows out of the ground state, though where the hole pulls an empty level down, electrons can drift into it. Charges are Bader's, from critic2, and count the hole's own. They're only a rough guide to a shift, since a hole makes its atom's basin swell, and the border between two atoms of one element moves easily. So a species' gain of Bader electrons overstates what the hole draws from the slab, most of all where its atom is bonded to the surface. A bond here is a distance within about 0.4 Å of the sum of two covalent radii.", "scale": "The calculation gives only differences, so each functional is made to match one measured line of each element, which no shift depends on: F 1s at 694.31 eV in HF gas (as given by Beach, 1985); Si 2p3/2 at 107.1 eV in SiH4 gas (our estimate from the 107.3 eV that Ozaki et al., 2016 give for Si 2p, which we take for the doublet's centre); N 1s at 405.52 eV in NH3 gas (as given by Jana and Herbert, 2023).", "known_errors": "Our lab check was on OH, water and small molecules on oxides, half of them on TiO₂. r²SCAN missed 14 measured shifts between two lines of one element in one sample by 0.30 eV on average, or 11% of their mean size (HSE06 by 0.31 eV and PBEsol by 0.29 eV), and by 1.1 at most, and had the right sign in 14 of the 14 of 0.2 eV or more. It missed 4 distances between lines of unlike elements by 0.34 eV on average, or 0.16% (HSE06 by 0.26 eV and PBEsol by 0.53 eV), and by 0.5 at most. That met our own marks. It had no case like this one, with such a species on this sort of substrate, so these values' errors may be larger. On the molecules by which we chose the PAW files, r²SCAN's shifts differed on average from those of all-electron PySCF, whose whole core relaxes, by 0.03 eV for F (3%; 8 molecules; 0.01 eV in the final-state part alone), 0.18 eV for Si (7%; 6 molecules; 0.11 eV in the final-state part alone) and 0.04 eV for N (1%; 8 molecules; 0.02 eV in the final-state part alone). In tests on a few insulators and semiconductors, a line moved by 0.03 eV on average and 0.16 at most with the holes twice as far apart, at the same coverage (21 holes, in PBEsol); by 0.03 eV on average and 0.10 at most with a thicker slab (9 holes, in PBEsol); by 0.01 eV on average and 0.08 at most with a finer k-mesh (15 holes, in PBEsol); by 0.03 eV on average and 0.13 at most with a cutoff of 600 eV and exact projectors (9 holes, in r²SCAN). Between our thin slabs of one compound, the distance of the substrate's own lines from each other varies by up to about 0.4 eV (0.7 in SrTiO₃). No shift of a surface species from a free molecule was checked against measurements, and such a one also has the error of the face's vacuum level. The lines are for this coverage, and include the field of the species in the other cells. In three PBEsol tests outside metals, a quarter of the coverage moved a line by 0.14 to 0.37 eV, or 14 to 27% of the species' change to the vacuum level. A line also depends on its structure: bonds 0.02 Å shorter moved one molecule's Hf 4f by 0.22 eV.", "substrate": {"about": "Its own lines are of a hole on one atom near the clean slab's middle, which is only 3 Å under its outermost atoms, moved by their initial-state shifts to the mean of that element's atoms there.", "binding_energy_eV": {"Si 2p3/2": {"r²SCAN": 106.81, "HSE06": 106.81, "PBEsol": 106.73}, "N 1s": {"r²SCAN": 402.64, "HSE06": 402.66, "PBEsol": 402.81}}, "standard_deviation_of_those_atoms'_levels_in_r²SCAN_eV": {"Si": 0.15, "N": 0.25}, "electronic_permittivity_in_the_slab's_middle_in_r²SCAN": 4.3, "change_of_the_vacuum_level_from_the_clean_face's_in_r²SCAN_eV": 0.0}, "lines": [{"line": "F 1s", "atom": "F1", "which_is": "F, bonded to Si of the surface", "atoms_like_it_with_itself": 1, "bond_lengths_ang": {"surface Si": [1.57]}, "height_over_the_clean_face's_outermost_heavy_atom_ang": 1.1, "binding_energy_eV": {"r²SCAN": 691.62, "HSE06": 691.53, "PBEsol": 691.62}, "shifts": [{"from": "free HF's F bonded to H", "eV": {"r²SCAN": -2.69, "HSE06": -2.78, "PBEsol": -2.69}, "initial-state_part_in_r²SCAN_eV": 0.18, "final-state_part_in_r²SCAN_eV": -2.87}], "in_r²SCAN": {"bader_charge_without_and_with_the_hole_e": [-0.84, -0.02], "species'_gain_of_bader_electrons_with_the_hole": 0.18, "correction_for_the_hole's_images_already_included_eV": 1.99}}, {"line": "Si 2p3/2", "atom": "Si2", "which_is": "surface Si bonded to 3 N, and to F of the species", "atoms_like_it_with_itself": 1, "bond_lengths_ang": {"N": [1.7, 1.72, 1.78], "species F": [1.57]}, "height_over_the_clean_face's_outermost_heavy_atom_ang": -0.2, "binding_energy_eV": {"r²SCAN": 107.81, "HSE06": 107.84, "PBEsol": 107.67}, "shifts": [{"from": "the substrate's own line", "eV": {"r²SCAN": 1.0, "HSE06": 1.03, "PBEsol": 0.94}, "initial-state_part_in_r²SCAN_eV": 0.56, "final-state_part_in_r²SCAN_eV": 0.44}], "in_r²SCAN": {"bader_charge_without_and_with_the_hole_e": [3.13, 3.18], "correction_for_the_hole's_images_already_included_eV": 1.83}}, {"line": "N 1s", "atom": "N3", "which_is": "surface N bonded to H and 2 Si", "atoms_like_it_with_itself": 1, "bond_lengths_ang": {"H": [1.01], "Si": [1.7, 1.72]}, "height_over_the_clean_face's_outermost_heavy_atom_ang": -0.3, "binding_energy_eV": {"r²SCAN": 403.65, "HSE06": 403.66, "PBEsol": 403.74}, "shifts": [{"from": "the substrate's own line", "eV": {"r²SCAN": 1.02, "HSE06": 1.0, "PBEsol": 0.93}, "initial-state_part_in_r²SCAN_eV": 0.39, "final-state_part_in_r²SCAN_eV": 0.63}], "in_r²SCAN": {"bader_charge_without_and_with_the_hole_e": [-1.97, -1.55], "correction_for_the_hole's_images_already_included_eV": 1.83}}], "agreement_of_the_functionals": {"shifts_whose_sign_they_agree_on": 3, "shifts_whose_sign_they_disagree_on": 0, "their_mean_span": "0.09 eV, or 6% of the shifts' mean size"}, "clean_face's_top_atoms'_binding_energies_in_r²SCAN_eV": ["N bonded to 3 Si, 0.0 Å deep: 404.16", "Si bonded to 3 N, 0.5 Å deep: 107.24", "N bonded to 2 Si, 0.2 Å deep: 401.74", "Si bonded to 4 N, 1.6 Å deep: 106.64", "N bonded to 3 Si, 1.7 Å deep: 402.12", "N bonded to 3 Si, 1.7 Å deep: 402.98"], "structure": {"about": "In Å, with z along the outward normal. The atoms with lines are numbered, and the rest of the species and the slab's nearest atoms follow.", "cell_ang": [[13.158, 0.0, 0.0], [-6.579, 11.395, 0.0], [0.0, 0.0, 19.0]], "atoms": ["F1 0.00 0.00 0.00", "Si2 -0.41 0.75 -1.31", "N3 -2.10 0.94 -1.39", "H -2.56 1.38 -0.59", "Si -3.08 0.98 -2.80", "N 0.06 -0.03 -2.78", "N 0.30 2.38 -1.14", "N -4.08 2.37 -2.76", "N -4.14 -0.41 -2.83", "N 0.35 -2.49 -1.36", "N -2.12 0.92 -4.26", "Si 1.97 2.35 -1.58", "Si -0.39 0.76 -4.26", "Si 0.78 -1.63 -2.74", "Si -0.48 3.82 -1.62", "N -1.65 3.68 -2.84", "N 2.76 0.98 -1.35", "N 0.31 2.35 -4.26", "Si -4.61 -1.47 -1.60", "Si -3.38 3.95 -2.74"]}, "run_times": ["the ground state of a slab in VASP, in PBEsol and then r²SCAN and then HSE06, with its answer to a field (125 atoms): 1,126 s on 16 vCPUs (AMD EPYC).", "a core hole of a slab in VASP, in PBEsol and then r²SCAN and then HSE06, 3 runs (125 atoms): 519 to 785 s each on 16 vCPUs (AMD EPYC, Intel Xeon)."]}